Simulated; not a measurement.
{"property": "core-level binding energies and their shifts (XPS)", "surface": "amorphous Al₂O₃ with 7.2 OH per nm²", "species": "pyrrole (pyrrole), adsorbed whole. No atom of it is within bonding distance of the surface. It donates 1 hydrogen bond. Within the slab 1 O–H bond opened and 1 O–H bond formed.", "structure_from": "r²SCAN+rVV10 in our DFT code relaxed it, after a search with a learned potential. It's the lowest structure found in which the adsorbate stays whole, and its reactions, which may lead lower, weren't searched for. In that functional it lies at -0.99 eV from the clean slab and the free adsorbate.", "series": ["Core levels after adsorption of aromatic rings on amorphous Al₂O₃ with 7.2 OH per nm², changing the ring", "Core levels after adsorption of pyrrole on hydroxylated amorphous oxides, changing the oxide"], "slab": "The slab was cut from a glass that the learned potential PET-MAD-S 1.6 quenched from the melt, and that r²SCAN+rVV10 relaxed to zero stress. Its lower part is held, and carries three split water molecules. That potential placed the water, and annealed the slab, and r²SCAN+rVV10 then chose among several forms. Here its cell has 36 Al, 61 O, 19 H, 4 C and N in all, on 1.11 nm², which makes 0.90 of the added species per nm². This is one patch of 1.1 nm² of one glass, whose sites differ from each other and from other patches'. The clean face is metastable, as a rearranged form of a slab of 111 atoms lies about 1.0 eV lower in r²SCAN+rVV10.", "definition": "A binding energy is the energy that takes one electron out of that atom's core shell, with the other electrons relaxed and the nuclei held, as in the main line of an X-ray photoelectron spectrum (XPS). It counts from the clean face's vacuum level, with the substrate's own lines held where they are on the clean face, as spectra are aligned in practice. A measured spectrum counts from the sample's Fermi level, and so lies several eV lower, so it's the distances between the lines here, the substrate's included, that compare with one. A shift is this line less the other, so that a positive one is a higher binding energy. Its initial-state part is the change in the depth of the shell's Kohn–Sham level without a hole, and its final-state part is the rest, which is negative where the hole is better screened. Satellites, multiplets and vibrations are left out.", "method": "Plane-wave PAW DFT in VASP 6.6.1, in r²SCAN, HSE06 and PBEsol, all on that one structure, with a cutoff of 450 eV, real-space projectors, Gaussian smearing of 0.05 eV, the Γ point, and the Coulomb kernel cut off across the vacuum. The PAW files are Al_GW, O, H, C and N_GW. Each energy is the difference of two self-consistent total energies, with and without the hole (ΔSCF). The hole is spherical and has no spin, and the rest of the core is frozen. The runs have no spin. The electron leaves the slab. Our own classical correction turns the thin slab, with a hole in every cell, into a thick solid with one hole. It treats the hole as a charge in a layered dielectric (after Komsa and Pasquarello, Phys. Rev. Lett. 110, 095505, 2013), whose permittivity is the slab's own answer to a field in r²SCAN. With a hole the bands' fillings are held, with few or no empty bands, so VASP's warnings of too few bands and of their order are expected. The energy is minimised until a step gains under 3 meV, or for at most 16 steps (twice, if those still gain over 30), in PBEsol from the ground state's orbitals, and then in each other functional from the last one's. That aims at the state which grows out of the ground state, though where the hole pulls an empty level down, electrons can drift into it. Charges are Bader's, from critic2, and count the hole's own. They're only a rough guide to a shift, since a hole makes its atom's basin swell, and the border between two atoms of one element moves easily. So a species' gain of Bader electrons overstates what the hole draws from the slab, most of all where its atom is bonded to the surface. A bond here is a distance within about 0.4 Å of the sum of two covalent radii.", "scale": "The calculation gives only differences, so each functional is made to match one measured line of each element, which no shift depends on: N 1s at 405.52 eV in NH3 gas (as given by Jana and Herbert, 2023); C 1s at 290.84 eV in CH4 gas (as given by Wang and Chong, 2025); O 1s at 539.9 eV in H2O gas (as given by Ozaki et al., 2016); Al 2p3/2 at 72.7 eV from the Fermi level in aluminium (as given by Preobrajenski et al., 2021), with HSE06 made to match r²SCAN on AlCl3 gas instead. ", "known_errors": "Our lab check was on OH, water and small molecules on oxides, half of them on TiO₂. r²SCAN missed 14 measured shifts between two lines of one element in one sample by 0.30 eV on average, or 11% of their mean size (HSE06 by 0.31 eV and PBEsol by 0.29 eV), and by 1.1 at most, and had the right sign in 14 of the 14 of 0.2 eV or more. It missed 4 distances between lines of unlike elements by 0.34 eV on average, or 0.16% (HSE06 by 0.26 eV and PBEsol by 0.53 eV), and by 0.5 at most. That met our own marks. The scale of Al is set in a metallic crystal, and carries over to other materials less well. On such scales r²SCAN's binding energies of gases were off from measurements by -0.1 to +0.1 eV for Sn, -1.2 to -0.3 eV for Ti, -1.1 to -0.3 eV for Cr, +0.3 to +0.4 eV for Fe and +0.2 to +0.9 eV for Co (at most 0.3%), and no other element was tested. A distance between such a line and another element's has that error too, and shifts between like compounds should be surer. On the molecules by which we chose the PAW files, r²SCAN's shifts differed on average from those of all-electron PySCF, whose whole core relaxes, by 0.04 eV for N (1%; 8 molecules; 0.02 eV in the final-state part alone), 0.05 eV for C (1%; 10 molecules; 0.03 eV in the final-state part alone), 0.03 eV for O (2%; 8 molecules; 0.05 eV in the final-state part alone) and 0.15 eV for Al (6%; 6 molecules; 0.09 eV in the final-state part alone). In tests on a few insulators and semiconductors, a line moved by 0.03 eV on average and 0.16 at most with the holes twice as far apart, at the same coverage (21 holes, in PBEsol); by 0.03 eV on average and 0.10 at most with a thicker slab (9 holes, in PBEsol); by 0.01 eV on average and 0.08 at most with a finer k-mesh (15 holes, in PBEsol); by 0.03 eV on average and 0.13 at most with a cutoff of 600 eV and exact projectors (9 holes, in r²SCAN). Between our thin slabs of one compound, the distance of the substrate's own lines from each other varies by up to about 0.4 eV (0.7 in SrTiO₃). No shift of a surface species from a free molecule was checked against measurements, and such a one also has the error of the face's vacuum level. The lines are for this coverage, and include the field of the species in the other cells. In three PBEsol tests outside metals, a quarter of the coverage moved a line by 0.14 to 0.37 eV, or 14 to 27% of the species' change to the vacuum level. A line also depends on its structure: bonds 0.02 Å shorter moved one molecule's Hf 4f by 0.22 eV.", "substrate": {"about": "Its own lines are of a hole on one atom near the clean slab's middle, which is only 5 Å under its outermost atoms, moved by their initial-state shifts to the mean of that element's atoms there.", "binding_energy_eV": {"Al 2p3/2": {"r²SCAN": 79.2, "HSE06": 79.16, "PBEsol": 78.93}, "O 1s": {"r²SCAN": 536.03, "HSE06": 535.99, "PBEsol": 536.04}}, "standard_deviation_of_those_atoms'_levels_in_r²SCAN_eV": {"Al": 0.38, "O": 0.44}, "electronic_permittivity_in_the_slab's_middle_in_r²SCAN": 2.8, "change_of_the_vacuum_level_from_the_clean_face's_in_r²SCAN_eV": 0.07}, "lines": [{"line": "N 1s", "atom": "N1", "which_is": "N in pyrrole (which has no bond to the surface), bonded to H and 2 C", "atoms_like_it_with_itself": 1, "bond_lengths_ang": {"H": [1.03], "C": [1.36, 1.37]}, "hydrogen_bonds": ["donated to O, 1.88 Å from the H"], "height_over_the_clean_face's_outermost_heavy_atom_ang": 0.2, "binding_energy_eV": {"r²SCAN": 404.81, "HSE06": 404.84, "PBEsol": 404.8}, "shifts": [{"from": "free pyrrole's N bonded to H and 2 C", "eV": {"r²SCAN": -1.37, "HSE06": -1.34, "PBEsol": -1.44}, "initial-state_part_in_r²SCAN_eV": -0.33, "final-state_part_in_r²SCAN_eV": -1.04}], "in_r²SCAN": {"bader_charge_without_and_with_the_hole_e": [-1.4, -1.28], "species'_gain_of_bader_electrons_with_the_hole": 0.1, "correction_for_the_hole's_images_already_included_eV": 3.03}}, {"line": "C 1s", "atom": "C2", "which_is": "C in pyrrole (which has no bond to the surface), bonded to H, N and C", "atoms_like_it_with_itself": 2, "bond_lengths_ang": {"H": [1.08], "N": [1.37], "C": [1.38]}, "height_over_the_clean_face's_outermost_heavy_atom_ang": 0.4, "binding_energy_eV": {"r²SCAN": 289.74, "HSE06": 289.79, "PBEsol": 289.76}, "shifts": [{"from": "free pyrrole's C bonded to H, N and C", "eV": {"r²SCAN": -1.02, "HSE06": -1.02, "PBEsol": -1.08}, "initial-state_part_in_r²SCAN_eV": -0.09, "final-state_part_in_r²SCAN_eV": -0.93}], "in_r²SCAN": {"bader_charge_without_and_with_the_hole_e": [0.35, -0.77], "species'_gain_of_bader_electrons_with_the_hole": 0.09, "range_of_the_like_atoms'_initial-state_shifts_from_this_one_eV": [0.0, 0.15], "correction_for_the_hole's_images_already_included_eV": 3.04}}, {"line": "C 1s", "atom": "C3", "which_is": "C in pyrrole (which has no bond to the surface), bonded to H and 2 C", "atoms_like_it_with_itself": 2, "bond_lengths_ang": {"H": [1.08], "C": [1.38, 1.42]}, "height_over_the_clean_face's_outermost_heavy_atom_ang": 0.7, "binding_energy_eV": {"r²SCAN": 289.13, "HSE06": 289.16, "PBEsol": 289.16}, "shifts": [{"from": "free pyrrole's C bonded to H and 2 C", "eV": {"r²SCAN": -0.76, "HSE06": -0.76, "PBEsol": -0.82}, "initial-state_part_in_r²SCAN_eV": 0.18, "final-state_part_in_r²SCAN_eV": -0.94}], "in_r²SCAN": {"bader_charge_without_and_with_the_hole_e": [-0.09, -1.22], "species'_gain_of_bader_electrons_with_the_hole": 0.09, "correction_for_the_hole's_images_already_included_eV": 3.06}}, {"line": "O 1s", "atom": "O4", "which_is": "surface O bonded to H and 2 Al", "atoms_like_it_with_itself": 1, "bond_lengths_ang": {"H": [1.03], "Al": [1.78, 1.79]}, "hydrogen_bonds": ["donated to O, 1.54 Å from the H"], "height_over_the_clean_face's_outermost_heavy_atom_ang": -2.5, "binding_energy_eV": {"r²SCAN": 537.71, "HSE06": 537.7, "PBEsol": 537.64}, "shifts": [{"from": "the substrate's own line", "eV": {"r²SCAN": 1.68, "HSE06": 1.71, "PBEsol": 1.6}, "initial-state_part_in_r²SCAN_eV": 1.19, "final-state_part_in_r²SCAN_eV": 0.49}], "in_r²SCAN": {"bader_charge_without_and_with_the_hole_e": [-1.57, -0.91], "correction_for_the_hole's_images_already_included_eV": 2.66}}, {"line": "O 1s", "atom": "O5", "which_is": "surface O bonded to 3 Al", "atoms_like_it_with_itself": 1, "bond_lengths_ang": {"Al": [1.78, 1.79, 1.97]}, "hydrogen_bonds": ["accepted from O, 1.54 Å from the H"], "height_over_the_clean_face's_outermost_heavy_atom_ang": -2.9, "binding_energy_eV": {"r²SCAN": 535.94, "HSE06": 535.9, "PBEsol": 536.02}, "shifts": [{"from": "the substrate's own line", "eV": {"r²SCAN": -0.09, "HSE06": -0.09, "PBEsol": -0.02}, "initial-state_part_in_r²SCAN_eV": -0.19, "final-state_part_in_r²SCAN_eV": 0.1}], "in_r²SCAN": {"bader_charge_without_and_with_the_hole_e": [-1.62, -0.93], "correction_for_the_hole's_images_already_included_eV": 2.65}}], "agreement_of_the_functionals": {"shifts_whose_sign_they_agree_on": 4, "shifts_whose_sign_they_disagree_on": 0, "other_shifts_within_0.1_eV_of_zero_in_one_or_more": 1, "their_mean_span": "0.08 eV, or 8% of the shifts' mean size"}, "clean_face's_top_atoms'_binding_energies_in_r²SCAN_eV": ["O bonded to H and 2 Al, 1.3 Å deep: 537.32", "O bonded to H and 2 Al, 2.4 Å deep: 537.54", "O bonded to H and Al, 0.0 Å deep: 536.31", "O bonded to H and Al, 0.5 Å deep: 537.19", "O bonded to H and 3 Al, 2.9 Å deep: 537.35", "O bonded to 3 Al, 2.8 Å deep: 535.97", "O bonded to 3 Al, 2.8 Å deep: 536.76", "O bonded to 2 Al, 2.5 Å deep: 535.84"], "structure": {"about": "In Å, with z along the outward normal. The atoms with lines are numbered, and the rest of the species and the slab's nearest atoms follow.", "cell_ang": [[10.363, 0.0, 0.0], [-0.074, 10.699, 0.0], [0.0, 0.0, 23.0]], "atoms": ["N1 0.00 0.00 0.00", "C2 0.58 -1.22 0.24", "C3 1.90 -1.01 0.56", "O4 -0.24 1.67 -2.70", "O5 -2.59 0.83 -3.13", "C 2.12 0.40 0.53", "C 0.93 0.98 0.18", "H 2.61 -1.78 0.82", "H 3.03 0.93 0.78", "H 0.67 2.02 0.04", "H -1.00 0.15 -0.18", "H 0.01 -2.14 0.19", "H -1.20 1.29 -2.67", "Al -3.47 2.29 -3.65", "Al -0.55 3.35 -3.20", "Al -2.42 -0.84 -3.76", "Al 0.71 0.49 -3.67", "O -2.85 0.42 -0.32", "Al -3.91 0.45 -1.72", "H -6.35 -0.14 -0.77", "H 1.11 -2.52 -1.62", "H -3.08 0.96 0.44", "O 0.30 -4.23 -0.77", "O -3.72 -1.23 -2.52", "O -4.51 2.10 -2.11", "O -2.25 3.47 -2.93", "O -0.50 -0.62 -4.17", "O 1.69 1.55 -4.67", "O -3.43 -0.74 -5.28", "H 0.38 -5.02 -0.24", "O -0.32 3.60 -4.92", "O -3.09 2.50 -5.53", "O 0.70 4.49 -2.60", "O -5.53 -0.44 -1.17", "O 1.12 -2.74 -2.57", "O 2.27 -0.14 -2.99"]}, "run_times": ["the ground state of a slab in VASP, in PBEsol and then r²SCAN and then HSE06, with its answer to a field (121 atoms): 716 s on 16 vCPUs (AMD EPYC).", "a core hole of a slab in VASP, in PBEsol and then r²SCAN and then HSE06, 5 runs (121 atoms): 320 to 534 s each on 16 vCPUs (AMD EPYC, Intel Xeon)."]}